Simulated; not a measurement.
{"formula": "Rh2Ir2Cu", "space_group": "P-3m1", "property": "Bader charges", "method": {"name": "r²SCAN, with Bader's analysis of the density", "program": "our DFT code", "known_error": "In our tests on over 100 crystals, our DFT code's and VASP's mean charges of an element differed by 0.01 e in the median, and by about 0.3 e at most, in perchlorates, where our DFT code's match a calculation with all the electrons."}, "notes": ["A Bader charge is not an oxidation state: in a salt it's usually smaller, and in an alloy it also counts how the atoms share the space.", "Our own script averages the atoms' charges, and gives any maximum of the density on a bond between two like atoms of a non-metal or metalloid to those atoms.", "Electrons between the atoms, as in an electride, count as an atom's unless the density has a maximum there.", "The values leave out spin–orbit coupling."], "structure": {"cell": {"a": 2.698, "c": 10.821}, "sites": [["Rh", "2d", "1/3", "2/3", 0.1945], ["Ir", "2d", "1/3", "2/3", 0.6025], ["Cu", "1a", 0, 0, 0]], "relaxed_in": "r²SCAN", "starting_structure": "a calculated one from the Alexandria database"}, "values": {"mean_charges_e": {"Rh": -0.06, "Ir": -0.03, "Cu": 0.17}, "mean_basin_volumes_Å3": {"Rh": 14.1, "Ir": 14.3, "Cu": 11.4}}, "ground_state": {"method": "r²SCAN", "program": "our DFT code", "energy_above_hull_meV_per_atom": 76, "magnetic_order": "none"}, "run_times": {"this_property": ["Our DFT code, r²SCAN single point with Bader charges (5 atoms, 1,620 k-points): 46 s on 4 vCPUs (Intel Xeon)."]}}